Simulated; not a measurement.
{"material": "amorphous Ge₂₇Se₅₀S₂₃", "family": "selector and phase-change alloys", "design": {"base": "Se", "second": "S", "second_percent": 23, "third": "Ge", "third_percent": 27, "fourth": null, "fourth_percent": 0}, "nominal_atomic_percent": {"Ge": 27.0, "S": 23.0, "Se": 50.0}, "method": "One cell of this glass, which learned potentials quenched from the melt and DFT then relaxed. One cell's values scatter about the glass's. The melts were cooled under a load, which was chosen to bring six trial glasses near their measured densities. So fast a quench leaves more disorder than a real glass has, and the composition may really crystallise or unmix. VASP then calculated the cells in r²SCAN+rVV10 at one k-point, without spin. A cell counts as relaxed if no force is over 0.15 eV/Å. A learned potential proposes how the ions follow a strain or a field, and directions in which it slides are pinned. That can leave one cell's modulus a fifth too high. The moduli are Voigt's averages, an upper bound. Neighbours are counted within 0.4 Å of the sum of their covalent radii but not across four-membered rings, and their means are over the atoms. The mean bond length averages each kind of bond's median. The formation energy is from the elements' crystals and molecules, whose runs had their own cutoff and k-meshes, with no correction. The electrons' responses are plain r²SCAN's. The spectrum is of independent electrons on a finer mesh, with the empty bands raised by HSE06's shift. Tauc's line is fitted where α is 100,000 to 400,000 per cm. The index is at 1550 nm, from that spectrum alone. The index leaves out the defects' absorption, below the Tauc gap or under 0.25 eV in r²SCAN. A nearly gapless cell's index can be a fifth from the others'.", "check_against_measurements": {"summary": "Against measurements on chalcogenide films and glasses, this method's mean error, and its root-mean-square error in a change, were: density 3% low and 4% (32 cases, and 1 with no value); Young's modulus 14% low and 20% (32 cases); index 7% high and 11% (18 cases); dielectric constant κ 4% high and 24% (8 cases, and 2 with no value); Tauc gap 22% low and 29% (27 cases). Over amorphous materials of all sorts, they were 1% high and 2% for 50 bond lengths, and 1% high and 13% for 53 coordination numbers. Between like materials the Tauc gap did no better than predicting no change. There were too few cases to judge dielectric constant κ. No formation energy or thermal conductivity was compared.", "properties": {"density": {"bar": "met", "least_change_taken_as_resolved": "10%"}, "Young's modulus": {"bar": "missed, with an error in a change of 20%, against a bar of 13% and 44% for predicting no change", "least_change_taken_as_resolved": "22%"}, "refractive index": {"bar": "missed, with an error in a change of 11%, against a bar of 3.5% and 22% for predicting no change", "least_change_taken_as_resolved": "13%"}, "mean bond length": {"bar": "missed, with an error in a change of 2.7% among films, against a bar of 2% and 22% for predicting no change", "least_change_taken_as_resolved": "4%"}, "mean coordination number": {"bar": "missed, with an error in a change of 13% (15% among films), against a bar of 10% and 69% for predicting no change", "least_change_taken_as_resolved": "17%"}}, "failed": {"Tauc gap, between like materials": "an error in a change of 29%, against a bar of 9% and 24% for predicting no change"}}, "atoms_in_the_cell": {"Ge": 27, "S": 23, "Se": 50}, "density_g_per_cm3": 3.698, "youngs_modulus_gpa": 14.926, "mean_coordination": 2.54, "mean_bond_length_angstrom": 2.326, "formation_energy_ev_per_atom": -0.166, "static_dielectric_constant": 7.882, "refractive_index": 2.344, "tauc_gap_ev": 2.091, "bulk_modulus_gpa": 10.718, "shear_modulus_gpa": 5.886, "electronic_dielectric_constant": 5.609, "hse06_gap_between_levels_at_gamma_ev": 1.312, "failures": [], "structure_from_the_learned_potential": {"cubic_cell_side_angstrom": 14.398, "positions_angstrom": {"Ge": [[2.454, 3.524, 1.802], [9.106, 1.012, 11.245], [3.113, 0.496, 11.088], [6.039, 1.117, 11.034], [4.678, 8.418, 2.108], [12.701, 11.283, 12.706], [12.064, 5.298, 0.47], [0.451, 13.437, 11.308], [6.375, 3.285, 6.752], [3.321, 7.511, 13.325], [8.02, 8.597, 3.277], [1.315, 12.237, 6.084], [0.825, 4.851, 12.865], [4.199, 12.072, 6.036], [9.597, 2.701, 8.04], [2.709, 9.042, 5.19], [1.329, 5.745, 4.839], [7.046, 10.011, 11.33], [11.944, 8.457, 13.733], [5.867, 1.717, 1.746], [7.141, 9.659, 14.381], [8.22, 5.966, 7.111], [12.131, 1.894, 1.194], [13.25, 5.202, 6.365], [3.51, 9.227, 10.839], [5.531, 0.481, 4.504], [8.694, 0.584, 1.902]], "S": [[11.686, 11.772, 10.809], [7.679, 4.555, 5.463], [7.366, 1.577, 3.612], [1.443, 4.683, 10.661], [8.754, 8.679, 1.175], [9.725, 7.4, 4.143], [2.782, 12.648, 4.424], [11.344, 4.443, 5.464], [6.626, 8.287, 12.675], [2.572, 12.733, 11.266], [4.566, 0.972, 12.724], [13.773, 6.865, 4.978], [4.735, 6.846, 0.507], [1.654, 9.67, 9.604], [8.931, 12.786, 1.646], [7.436, 1.345, 0.224], [7.647, 1.645, 7.611], [12.469, 7.39, 1.199], [11.388, 10.563, 14.332], [4.655, 9.905, 5.935], [1.284, 6.773, 13.869], [5.489, 10.328, 1.316], [10.312, 1.945, 2.518]], "Se": [[0.903, 1.338, 10.993], [13.16, 0.023, 2.263], [4.688, 14.176, 2.395], [1.873, 5.708, 2.52], [11.164, 2.403, 6.248], [5.228, 10.526, 9.857], [0.604, 9.99, 5.889], [3.927, 6.898, 11.12], [6.235, 13.268, 6.06], [9.575, 11.883, 3.577], [7.596, 2.852, 11.411], [2.983, 6.879, 6.099], [10.013, 7.918, 12.453], [10.27, 0.126, 13.145], [5.321, 4.586, 8.47], [4.88, 3.801, 1.662], [13.952, 13.092, 13.46], [7.629, 11.563, 13.056], [9.621, 5.595, 12.482], [9.431, 4.897, 8.851], [7.704, 10.713, 4.333], [6.158, 6.745, 7.984], [6.056, 7.312, 3.675], [12.268, 12.941, 5.19], [0.754, 3.805, 6.061], [14.083, 9.271, 12.705], [8.819, 9.51, 9.792], [7.564, 13.734, 10.607], [1.677, 2.933, 14.005], [9.687, 4.979, 0.331], [8.154, 10.88, 7.996], [10.8, 1.438, 9.659], [11.396, 11.351, 6.629], [14.081, 13.932, 6.308], [11.818, 1.933, 13.232], [2.825, 12.551, 7.895], [1.692, 1.858, 3.342], [9.518, 7.803, 6.297], [13.066, 5.944, 8.637], [4.475, 1.149, 9.262], [13.112, 3.89, 2.021], [2.515, 9.112, 2.819], [4.508, 2.34, 5.563], [13.971, 4.032, 9.672], [0.146, 8.376, 10.463], [1.067, 0.144, 1.876], [13.494, 12.348, 9.65], [9.732, 12.557, 7.893], [3.125, 9.857, 13.093], [12.85, 4.989, 12.635]]}}, "structure_relaxed_by_dft": {"cubic_cell_side_angstrom": 14.398, "positions_angstrom": {"Ge": [[2.542, 3.555, 1.828], [9.124, 1.044, 11.224], [3.137, 0.442, 11.077], [6.058, 1.096, 10.899], [4.73, 8.469, 2.08], [12.638, 11.258, 12.721], [12.126, 5.147, 0.396], [0.392, 13.451, 11.406], [6.318, 3.348, 6.703], [3.315, 7.569, 13.325], [8.014, 8.733, 3.276], [1.391, 12.166, 6.098], [0.886, 4.825, 12.858], [4.32, 12.033, 6.296], [9.57, 2.802, 8.06], [2.786, 9.021, 5.22], [1.37, 5.733, 4.82], [7.072, 10.07, 11.306], [11.954, 8.381, 13.719], [5.631, 1.536, 1.628], [7.197, 9.722, 14.351], [8.171, 6.062, 7.093], [12.067, 1.767, 1.303], [13.308, 5.192, 6.39], [3.501, 9.355, 10.851], [5.089, 0.161, 4.493], [8.541, 0.621, 1.887]], "S": [[11.65, 11.749, 10.803], [7.667, 4.657, 5.449], [7.096, 1.312, 3.496], [1.552, 4.681, 10.661], [8.78, 8.715, 1.174], [9.734, 7.606, 4.211], [2.977, 12.656, 4.57], [11.4, 4.461, 5.459], [6.699, 8.332, 12.654], [2.499, 12.706, 11.379], [4.681, 0.81, 12.64], [13.82, 6.869, 4.99], [4.737, 6.874, 0.488], [1.569, 9.722, 9.658], [9.078, 12.849, 1.601], [7.35, 1.361, 0.165], [7.656, 1.737, 7.578], [12.479, 7.261, 1.148], [11.342, 10.464, 14.339], [4.68, 9.827, 6.106], [1.285, 6.773, 13.866], [5.519, 10.383, 1.26], [10.185, 1.991, 2.51]], "Se": [[0.927, 1.343, 11.126], [13.195, 14.359, 2.328], [4.178, 14.189, 1.584], [1.831, 5.732, 2.498], [11.196, 2.466, 6.319], [5.215, 10.699, 9.902], [0.63, 9.942, 5.801], [3.931, 7.024, 11.099], [6.256, 13.271, 6.431], [9.507, 12.006, 3.605], [7.582, 2.86, 11.324], [3.049, 6.838, 6.076], [10.121, 7.849, 12.339], [10.237, 0.088, 13.115], [5.404, 4.617, 8.551], [4.918, 3.767, 1.787], [13.87, 13.059, 13.539], [7.693, 11.627, 13.022], [9.693, 5.521, 12.427], [9.419, 5.02, 8.827], [7.599, 10.862, 4.291], [6.129, 6.799, 8.038], [6.097, 7.368, 3.654], [12.295, 12.817, 5.235], [0.827, 3.811, 6.115], [14.089, 9.278, 12.736], [8.772, 9.518, 9.719], [7.636, 13.755, 10.475], [1.882, 2.984, 13.979], [9.743, 4.889, 0.263], [8.075, 11.01, 7.996], [10.827, 1.563, 9.676], [11.403, 11.337, 6.787], [14.126, 13.839, 6.287], [11.853, 1.814, 13.315], [2.731, 12.392, 8.043], [1.643, 1.923, 3.339], [9.366, 7.998, 6.339], [13.056, 5.747, 8.711], [4.417, 1.08, 9.18], [13.217, 3.757, 1.941], [2.6, 9.194, 2.851], [4.508, 2.426, 5.568], [14.173, 3.882, 9.623], [0.179, 8.315, 10.538], [1.178, 0.161, 1.868], [13.452, 12.416, 9.689], [9.744, 12.614, 7.983], [3.087, 9.92, 13.12], [12.912, 4.914, 12.552]]}}, "run_times": ["melt and quench on a learned NEP in LAMMPS, and an anneal on PET-MAD-S 1.6, 6 runs (100 atoms): 757 to 794 s each on 4 vCPUs (Intel Xeon).", "r²SCAN+rVV10 relaxation in VASP, 6 runs (100 atoms): 533 to 3,164 s each on 16 vCPUs (AMD EPYC, Intel Xeon).", "r²SCAN response to a field in VASP, 4 runs (100 atoms): 1,099 to 3,810 s each on 16 vCPUs (AMD EPYC, Intel Xeon).", "r²SCAN+rVV10 force constants in VASP, 4 runs (100 atoms): 604 to 1,057 s each on 16 vCPUs (AMD EPYC, Intel Xeon).", "r²SCAN+rVV10 elastic constants in VASP, 6 runs (100 atoms): 1,010 to 2,353 s each on 16 vCPUs (AMD EPYC, Intel Xeon).", "HSE06 levels in VASP, 4 runs (100 atoms): 175 to 291 s each on 16 vCPUs (AMD EPYC, Intel Xeon).", "r²SCAN optical spectrum in VASP, 4 runs (100 atoms): 605 to 1,133 s each on 16 vCPUs (AMD EPYC, Intel Xeon)."]}